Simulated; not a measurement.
{"title": "A matched pair for the selective deposition of Mo: MoO₂Cl₂, with aniline as the inhibitor, on Rh(111) and on HfO₂", "precursor": "MoO₂Cl₂ [dichlorodioxomolybdenum]", "inhibitor": "aniline", "co-reactant": "H₂ [hydrogen]", "series": ["Selective deposition: MoO₂Cl₂ [dichlorodioxomolybdenum], after aniline, on two surfaces. The first is each member in turn, and the second is amorphous HfO₂ with 6.7 OH per nm²"], "method": "Plane-wave PAW DFT, on periodic slabs. Learned potentials quenched any glass and proposed the poses and paths, and r²SCAN+rVV10 refined the lowest, so it gives the structures, bond lengths and charges. The other functionals' energies are single points on those structures, with hybrids only where the slab has a gap. A lower pose or path may exist, and only a few sorts of first reaction were searched. On a layer those were up to three sorts at what is left of the surface, and one attack on the inhibitor.", "known_errors": "Such calculations failed our test of whether they predict a measured selectivity. A kinetic rule, which we fixed beforehand, turned their energies into a call of growth on one surface, on the other, or with no selectivity. It was right for 22 of 50 published cases (44%), where always saying “no selectivity” is right for 25. Of the 25 selective cases it got 6 and had 3 backwards, and it called 9 of the other 25 selective. Where all the functionals agreed it was right for 19 of 38. On 24 further cases it got 11, as does that same guess. This tests the slabs, the energies and that rule together, and says nothing of any one energy's accuracy. The simpler comparisons of rates that are given here weren't tested themselves, and neither they nor the methods' agreement should be read as a forecast of whether or where a film grows. Each surface is one small, ideal patch, which is taken to stay as it is. A rate is that of the most reactive site that was found, however scarce, so a face with few such sites can seem as reactive as one with many. Steps, grain boundaries, dirt, later reactions, the precursor's decomposition in the gas and the growth of nuclei are left out, so a ratio of first steps' rates isn't a film's selectivity. This method's transition states missed our check against measurements: r²SCAN+rVV10 put 18 of 19, mostly of small molecules on silicon and metals, lower against the gas than experiments do, and was off by 0.38 eV on average (76% of their mean size, or 3.7 decades in a rate at 250 °C), and rev-vdW-DF2 by 0.30 eV (59%). A second check judged r²SCAN+rVV10's mean errors by pass marks that we fixed beforehand. Its measurements are mostly of small molecules, and its desorptions mostly of weakly bound ones, near 200 K. The 55 free-energy barriers to desorption from metals were 22% off, mostly too high, which passes, but is no better than guessing one value for all (rev-vdW-DF2 was 30% off, mostly too low, and misses). Without Au and Ag r²SCAN+rVV10's error is 32%, which would miss. The 31 on bare oxides and graphite were 18% off, which passes (rev-vdW-DF2 was 29% off, and misses). The 20 prefactors of desorption were 1.5 decades off, mostly too high, which only just passes, but is no better than guessing one value for all. The 16 free-energy barriers to a first reaction on metals were 26% off, mostly too low, which misses (rev-vdW-DF2 was 26% off, mostly too low, and misses). The 14 free-energy barriers to a layer's decomposition on metals were 51% off, mostly too high, which misses, and is no better than guessing one value for all (rev-vdW-DF2 was 50% off, and misses). The worst was four times too high, in a perfect layer that left its fragments no free site, and 3 more layers gave no value. The 10 chances that a precursor reacts at a collision were 4.2 decades off, too high in 8, which misses, and is no better than guessing one value for all (rev-vdW-DF2 was 4.0 decades off, too high in 8, and misses). About half of those references are our estimates from the dose that saturates a face, whereas the calculation is for its best site. The 12 chances that H₂ or CH₄ reacts at a collision with a metal were 1.6 decades off, too high in 12, which passes (rev-vdW-DF2 was 1.0 decades off, too high in 10, and passes). The 43 full layers' densities were 27% off, which misses. On metals the outcome was right for 42 of 43 molecules that react on heating, and 18 of 27 that leave whole, which misses. Another 5 of its slowest cases hadn't ended. No rate was checked for a precursor of Mo, Ru or Hf, on a native oxide, or for any precursor on a layer.", "definitions": "Energies are electronic ones, in eV, with no zero-point term. A binding energy, a top and a reaction energy count from the surface and the molecule apart, and are negative where they lie lower. A reaction's top is its highest saddle, or what stands in for one, and its products may lie higher still. Its barrier is that top above the whole molecule's bound state, as it's given. No barrier was searched between that state and the gas or a path's start, so the desorption barrier is taken as the binding's size. A reaction's values are those of the site where its path was followed, and its product may lie lower at another. A table of the fastest reaction's rates takes each method's own fastest at each temperature. But on a layer each reaction's way in from the gas was followed too, and gives the top where it's the harder step. A layer's loss counts from the intact layer, with any co-reactant apart. It's that of one of the better-held molecules, so a weaker one may go sooner, and the last ones later. A method that has no value for it is given r²SCAN+rVV10's in the fates. Those and the uptakes are a freshly dosed layer's, before any co-reactant. A star marks what is bound to the surface, and ·H a molecule or ligand that has taken up a hydrogen.", "rates": {"about": "Rates are by transition-state theory, from each named method's energies on r²SCAN+rVV10's structures, with a value for each temperature. The spread is the range of the methods' logarithms. rev-vdW-DF2 and optB88-vdW are close kin, so their agreement shows little. Gases are ideal, with their translation, rigid rotation, symmetry number and spin. Calculated vibrations are r²SCAN+rVV10's harmonic ones, of the whole molecule and of the surface's light atoms that it engages. A small imaginary one counts as real, and any under 50 cm⁻¹ is raised to that. Vibrations from the clean face are r²SCAN+rVV10's harmonic ones for the same sort of state without the inhibitor, so they leave out any entropy that crowding takes. Estimated vibrations come from a rule of ours, which turns a gas's rigid motions into soft vibrations and is fitted to calculated ones, so their prefactors are only typical ones. On 919 calculated states, most of them outside that fit, it misses the free energy's thermal part by 12% on average (about 13-fold in a rate at 280 °C), and by far more with bulky ligands, so it's shifted to match a like calculated state where there is one. Every site is taken to cover 0.2 nm², to match the calculated one, to ignore its neighbours and to trap each molecule that strikes it while it's empty. Desorption follows from that by detailed balance. “At once” marks a constant over kT/h, about 10¹³ s⁻¹, where this theory fails and no spread is given. A reaction's rate is how fast an unreacted site is converted for good, if that were its only reaction. A product can fall back until its by-product leaves, or until a further step uses it up, which is assumed to take a second. Only the time that a site spends unreacted is counted, so a rate can exceed that step's. A reaction with no barrier, whose product lies below the bound molecule, is taken straight from the gas, with no wait as that molecule, so its rate is an upper limit. A layer's group that leaves as a molecule counts as lost only once it's in the gas. An H atom that splits off an arriving molecule on a metal is assumed not to return. The rate includes the wait for a molecule, so it can't exceed the collisions, and methods that all reach that limit may still differ on the barrier. Tunnelling, other conformers and a weakly bound molecule's free gliding are left out, so the spread isn't the whole error. These are single steps on an ideal face, and not rates of growth.", "celsius": [250, 400, 550], "pressures_Pa": {"precursor": 10, "inhibitor": 100, "co-reactant": 100}}, "surfaces": {"Rh(111)": {"is": "bare Rh(111)", "note": "In r²SCAN+rVV10 this slab is slightly lower with weak magnetic moments, which are probably an artefact of the functional.", "work_function_eV": {"r²SCAN+rVV10": 5.22}}, "HfO₂": {"is": "amorphous HfO₂ with 6.7 OH per nm²", "note": "This is one patch of 1.2 nm² of one glass, whose sites differ from each other and from other patches'.", "slab's_band_edges_from_the_vacuum_eV": {"r²SCAN+rVV10": {"highest_filled": -5.69, "lowest_empty": -1.4}, "HSE06-D3(BJ)": {"highest_filled": -6.39, "lowest_empty": -1.07}}}}, "precursor_on_the_clean_surfaces": {"Rh(111)": {"cell": "0.99 nm², 64 atoms before the gas, 3×3 k-points and 540 eV", "whole_molecule": {"held_by": "3 bonds between its Mo and the face's Rh, 1 bond between its Cl and the face's Rh and 2 bonds between its O and the face's Rh", "shortest_distances_Å": {"its Mo to the face's Rh": 2.66, "its Cl to the face's Rh": 2.37, "its O to the face's Rh": 2.08}, "its_most_stretched_bond": "Mo–Cl, by 10%", "bader_charge_of_the_bound_molecule_e": -0.57, "binding_energy_eV": {"r²SCAN+rVV10": -2.31, "rev-vdW-DF2": -1.8, "optB88-vdW": -1.79, "spread": "0.52 eV (23%)"}, "vibrations": "calculated", "desorption": {"log10_prefactor_per_second_at_400_C": 17.0, "log10_rate_constant_per_second": {"r²SCAN+rVV10": [-4.1, 0.6, 3.6], "rev-vdW-DF2": [0.8, 4.4, 6.7], "optB88-vdW": [0.9, 4.5, 6.7], "spread": [5.0, 3.9, 3.1]}}}, "fastest_reaction_by_r²SCAN+rVV10_at_400_C": {"equation": "MoO₂Cl₂ → MoO₂Cl* + Cl*", "doubts": ["Some of these results are doubtful; see the notes after them."], "sort": "scission of its Mo–Cl bond", "bader_charge_of_the_gas's_atoms_at_its_end_e": -0.64, "reaction_energy_eV": {"r²SCAN+rVV10": -3.19, "rev-vdW-DF2": -2.6, "optB88-vdW": -2.56, "spread": "0.63 eV (20%)"}, "vibrations": "calculated", "notes_on_the_results": {"doubts": ["No barrier was found on the path to its product, so its rate is an upper limit.", "Its reaction energy is that of a lower form of the product, to which no way was calculated."]}}, "log10_rate_of_the_fastest_reaction_per_site_per_second": {"r²SCAN+rVV10": [4.2, 4.2, 4.1], "rev-vdW-DF2": [4.2, 4.1, 2.2], "optB88-vdW": [4.2, 4.1, 2.0], "spread": [0.0, 0.1, 2.1]}, "other_reactions": [{"equation": "MoO₂Cl₂ → MoOCl₂* + O*", "no_result": "DFT followed it, but its top, its product or its rate was unsound, so its values are left out. As calculated it wasn't clearly faster than those that are given, though it might be."}]}, "HfO₂": {"cell": "1.19 nm², 105 atoms before the gas, 1×1 k-points and 540 eV", "doubts": ["Some of these results are doubtful; see the notes after them."], "whole_molecule": {"held_by": "2 bonds between its Mo and the face's O, 1 bond between its O and the face's Hf, 1 hydrogen bond between its Cl and the face's H and 1 hydrogen bond between its O and the face's H", "shortest_distances_Å": {"its Mo to the face's O": 2.07, "its O to the face's Hf": 2.21, "its Cl to the face's H": 2.14}, "its_most_stretched_bond": "Mo–Cl, by 9%", "bader_charge_of_the_bound_molecule_e": -0.22, "binding_energy_eV": {"r²SCAN+rVV10": -1.92, "rev-vdW-DF2": -1.5, "optB88-vdW": -1.7, "HSE06-D3(BJ)": -1.88, "ωB97M-V": -1.86, "spread": "0.42 eV (22%)"}, "vibrations": "calculated", "desorption": {"log10_prefactor_per_second_at_400_C": 18.1, "log10_rate_constant_per_second": {"r²SCAN+rVV10": [0.8, 4.7, 7.1], "rev-vdW-DF2": [4.8, 7.8, 9.7], "optB88-vdW": [3.0, 6.4, 8.5], "HSE06-D3(BJ)": [5.0, 7.4], "ωB97M-V": [1.4, 5.1, 7.5]}}}, "fastest_reaction_by_r²SCAN+rVV10_at_400_C": {"equation": "O–H* + MoO₂Cl₂ → O–MoO₂Cl* + HCl", "doubts": ["Some of these results are doubtful; see the notes after them."], "sort": "exchange of its Cl with the face's O–H", "lengths_at_its_top_Å": {"O–H, parting": 1.37, "H–Cl, forming": 1.44, "Mo–O, forming": 1.89}, "barrier_eV": {"r²SCAN+rVV10": 0.59, "rev-vdW-DF2": 0.48, "optB88-vdW": 0.54, "HSE06-D3(BJ)": 0.46, "ωB97M-V": 0.71, "spread": "0.25 eV (42%)"}, "reaction_energy_with_the_by_product_in_the_gas_eV": {"r²SCAN+rVV10": -1.02, "rev-vdW-DF2": -0.77, "optB88-vdW": -0.89, "HSE06-D3(BJ)": -1.1, "ωB97M-V": -1.01, "spread": "0.33 eV (32%)"}, "the_same_with_the_product_settled_to_a_lower_form_which_the_rates_do_not_use_eV": {"r²SCAN+rVV10": -1.22, "rev-vdW-DF2": -0.93, "optB88-vdW": -1.05, "HSE06-D3(BJ)": -1.31, "ωB97M-V": -1.21, "spread": "0.38 eV (31%)"}, "desorption_barrier_of_the_by_product_eV": {"r²SCAN+rVV10": 0.36, "rev-vdW-DF2": 0.33, "optB88-vdW": 0.36, "HSE06-D3(BJ)": 0.38, "ωB97M-V": 0.28, "spread": "0.10 eV (28%)"}, "vibrations": "calculated", "log10_prefactor_per_second_at_400_C": 12.4, "notes_on_the_results": {"doubts": ["An approximate top stands in for its transition state, so its rate is rough.", "Its top is a saddle that a separate search of ours found, and wasn't converged again here."]}}, "log10_rate_of_the_fastest_reaction_per_site_per_second": {"r²SCAN+rVV10": [4.2, 4.2, 4.1], "rev-vdW-DF2": [4.2, 4.2, 4.0], "optB88-vdW": [4.2, 4.2, 4.1], "HSE06-D3(BJ)": [4.2, 4.2, 4.1], "ωB97M-V": [4.2, 4.2, 4.1], "spread": [0.0, 0.0, 0.1]}, "other_reactions": [{"equation": "MoO₂Cl₂ → MoO₂Cl* + Cl*", "doubts": ["Some of these results are doubtful; see the notes after them."], "r²SCAN+rVV10": {"reaction_energy_eV": -1.87}, "notes_on_the_results": {"doubts": ["At 400 °C its product mostly falls back.", "One of its bonds parts where no saddle was located, so its saddle is that of another stage.", "Its saddle is very loose, or another motion's."]}}, {"equation": "O–H* + MoO₂Cl₂ → O–MoOCl₂(OH)*", "doubts": ["Some of these results are doubtful; see the notes after them."], "r²SCAN+rVV10": {"reaction_energy_eV": -1.96}, "notes_on_the_results": {"doubts": ["At 400 °C its product mostly falls back.", "Its reaction energy is that of a lower form of the product, to which no way was calculated."]}}], "notes_on_the_results": {"doubts": ["D3's coefficients for Mo switch near these structures, by a step of about 0.09 eV for each such atom, so HSE06-D3(BJ)'s values are less sure."]}}}, "inhibitor_on_the_clean_surfaces": {"Rh(111)": {"cell": "0.99 nm², 64 atoms before the gas, 3×3 k-points and 510 eV", "whole_molecule": {"held_by": "6 bonds between its C and the face's Rh and 1 bond between its N and the face's Rh", "shortest_distances_Å": {"its C to the face's Rh": 2.13, "its N to the face's Rh": 2.18}, "its_most_stretched_bond": "C–C, by 6%", "bader_charge_of_the_bound_molecule_e": -0.12, "binding_energy_eV": {"r²SCAN+rVV10": -3.25, "rev-vdW-DF2": -2.84, "optB88-vdW": -2.62, "spread": "0.63 eV (19%)"}, "vibrations": "calculated", "desorption": {"log10_prefactor_per_second_at_400_C": 19.5, "log10_rate_constant_per_second": {"r²SCAN+rVV10": [-11.2, -4.3, 0.0], "rev-vdW-DF2": [-7.4, 2.4], "optB88-vdW": [-5.2, 0.4, 3.8]}}}, "fastest_reaction_by_r²SCAN+rVV10_at_400_C": {"equation": "aniline → NHPh* + H*, by N–H scission", "doubts": ["Some of these results are doubtful; see the notes after them."], "sort": "scission of its N–H bond", "lengths_at_its_top_Å": {"N–H, parting": 1.45}, "bader_charge_of_the_gas's_atoms_at_its_end_e": -0.68, "barrier_eV": {"r²SCAN+rVV10": 1.07, "rev-vdW-DF2": 1.07, "optB88-vdW": 1.11, "spread": "0.04 eV (4%)"}, "top_eV": {"r²SCAN+rVV10": -2.18, "rev-vdW-DF2": -1.77, "optB88-vdW": -1.51, "spread": "0.67 eV (31%)"}, "reaction_energy_eV": {"r²SCAN+rVV10": -2.97, "rev-vdW-DF2": -2.53, "optB88-vdW": -2.24, "spread": "0.73 eV (25%)"}, "vibrations": "calculated", "log10_prefactor_per_second_at_400_C": 13.8, "notes_on_the_results": {"doubts": ["By r²SCAN+rVV10 at 400 °C its H could return within a second, so its rate holds only if that H is carried off.", "Its reaction energy is that of a lower form of the product, to which no way was calculated."]}}, "log10_rate_of_the_fastest_reaction_per_site_per_second": {"r²SCAN+rVV10": [4.9, 5.3, 5.3], "rev-vdW-DF2": [4.9, 5.3, 5.3], "optB88-vdW": [4.6, 5.3, 5.3], "spread": [0.3, 0.0, 0.0]}, "other_reactions": [{"equation": "aniline → C₆H₆N* + H*, by C–H scission", "r²SCAN+rVV10": {"reaction_energy_eV": -2.56}}]}, "HfO₂": {"cell": "1.19 nm², 105 atoms before the gas, 1×1 k-points and 540 eV", "whole_molecule": {"held_by": "1 bond between its N and the face's Hf and 1 hydrogen bond between its H and the face's O", "shortest_distances_Å": {"its N to the face's Hf": 2.45, "its H to the face's O": 1.93}, "bader_charge_of_the_bound_molecule_e": 0.05, "binding_energy_eV": {"r²SCAN+rVV10": -1.4, "rev-vdW-DF2": -1.18, "optB88-vdW": -1.42, "HSE06-D3(BJ)": -1.54, "ωB97M-V": -1.5, "spread": "0.36 eV (26%)"}, "vibrations": "calculated", "desorption": {"log10_prefactor_per_second_at_400_C": 18.1, "log10_rate_constant_per_second": {"r²SCAN+rVV10": [6.0, 8.7, 10.4], "rev-vdW-DF2": [8.1, 10.3, 11.7], "optB88-vdW": [5.8, 8.6, 10.3], "HSE06-D3(BJ)": [4.7, 7.7, 9.6], "ωB97M-V": [5.1, 8.0, 9.8], "spread": [3.4, 2.6, 2.1]}}}, "fastest_reaction_by_r²SCAN+rVV10_at_400_C": {"equation": "OH* + aniline → NHPh* + H₂O", "sort": "condensation of its N–H with the face's O–H group", "lengths_at_its_top_Å": {"N–H, parting": 1.44, "H–O, forming": 1.11, "Hf–N, forming": 2.28}, "barrier_eV": {"r²SCAN+rVV10": 1.07, "rev-vdW-DF2": 1.0, "optB88-vdW": 1.08, "HSE06-D3(BJ)": 1.08, "ωB97M-V": 1.2, "spread": "0.20 eV (19%)"}, "top_eV": {"r²SCAN+rVV10": -0.33, "rev-vdW-DF2": -0.18, "optB88-vdW": -0.34, "HSE06-D3(BJ)": -0.45, "ωB97M-V": -0.29, "spread": "0.27 eV (82%)"}, "reaction_energy_with_the_by_product_in_the_gas_eV": {"r²SCAN+rVV10": 0.28, "rev-vdW-DF2": 0.39, "optB88-vdW": 0.29, "HSE06-D3(BJ)": 0.1, "ωB97M-V": 0.25, "spread": "0.29 eV (104%)"}, "desorption_barrier_of_the_by_product_eV": {"r²SCAN+rVV10": 0.63, "rev-vdW-DF2": 0.58, "optB88-vdW": 0.65, "HSE06-D3(BJ)": 0.58, "ωB97M-V": 0.6, "spread": "0.07 eV (11%)"}, "vibrations": "calculated", "log10_prefactor_per_second_at_400_C": 13.3}, "log10_rate_of_the_fastest_reaction_per_site_per_second": {"r²SCAN+rVV10": [2.0], "rev-vdW-DF2": [0.3, 1.0, 1.2], "optB88-vdW": [1.1, 1.8, 2.0], "HSE06-D3(BJ)": [2.4, 3.2, 2.9], "ωB97M-V": [1.2, 2.0]}, "other_reactions": [{"equation": "aniline → aniline*, which only swaps a proton with the face", "doubts": ["Some of these results are doubtful; see the notes after them."], "r²SCAN+rVV10": {"reaction_energy_eV": -1.37}, "notes_on_the_results": {"doubts": ["At 400 °C its product mostly falls back.", "Its saddle is very loose, or another motion's.", "Bonds other than its own changed too, and the energies include that.", "Its product is the whole molecule again, so its energy is no scission's, and its rate is only that of the swap."]}}]}}, "inhibitor_layers": {"Rh(111)": {"form": "a layer of C₆H₆N from aniline, held by C–Rh and N–Rh bonds (aniline → C₆H₆N* + ½ H₂)", "molecules_in_the_cell": 3, "molecules_per_nm2": 3.0, "height_Å": 3.9, "bonds_to_the_face": {"N–Rh": {"mean_Å": 2.13}, "C–Rh": {"for_each_molecule": 3.7, "mean_Å": 2.18}}, "share_of_the_face_hidden_from_above": 0.91, "widest_opening_from_above_Å": 2.0, "widest_opening_with_one_missing_Å": 4.1, "energy_of_adding_the_first_eV": {"r²SCAN+rVV10": -2.34, "rev-vdW-DF2": -2.06, "optB88-vdW": -1.89, "spread": "0.45 eV (19%)"}}, "HfO₂": {"form": "a layer of C₆H₆N from aniline, held by N–Hf bonds, in place of some of the face's OH (aniline + OH* → C₆H₆N* + H₂O)", "molecules_in_the_cell": 5, "molecules_per_nm2": 4.2, "height_Å": 4.2, "bonds_to_the_face": {"N–Hf": {"for_each_molecule": 1.6, "mean_Å": 2.26}}, "share_of_the_face_hidden_from_above": 0.95, "widest_opening_from_above_Å": 1.2, "widest_opening_with_one_missing_Å": 2.3, "face's_protons_left_in_the_cell": {"O–H": 3}, "energy_of_adding_the_first_eV": {"r²SCAN+rVV10": 0.23, "rev-vdW-DF2": 0.34, "optB88-vdW": 0.24, "HSE06-D3(BJ)": 0.04, "ωB97M-V": 0.19, "spread": "0.30 eV (130%)"}, "loss_by_heat": {"equation": "C₆H₆N* + H* → aniline", "doubts": ["Some of these results are doubtful; see the notes after them."], "top_eV": {"r²SCAN+rVV10": 0.67, "rev-vdW-DF2": 0.63, "optB88-vdW": 0.62, "HSE06-D3(BJ)": 0.66, "ωB97M-V": 0.67, "spread": "0.05 eV (7%)"}, "reaction_energy_with_the_by_product_in_the_gas_eV": {"r²SCAN+rVV10": 1.11, "rev-vdW-DF2": 0.84, "optB88-vdW": 1.06, "HSE06-D3(BJ)": 1.26, "ωB97M-V": 1.13, "spread": "0.42 eV (38%)"}, "vibrations": "calculated and estimated", "log10_rate_per_molecule_per_second": {"r²SCAN+rVV10": [4.8, 7.6, 9.0], "rev-vdW-DF2": [6.7, 8.4, 9.4], "optB88-vdW": [4.2, 7.2, 9.0], "HSE06-D3(BJ)": [3.6, 6.8, 8.6], "ωB97M-V": [3.7, 6.9, 8.7], "spread": [3.1, 1.6, 0.8]}, "notes_on_the_results": {"doubts": ["A stretch of its way has no located saddle, and a higher one may lie there.", "Its top has no imaginary vibration among the atoms that were moved, so it's very flat, or needs more of the face to move.", "The layer is crowded, in that its weakest molecule gains 0.5 eV less than a lone one in r²SCAN+rVV10. Any one molecule's loss can relieve that, so a fast loss may only thin the layer."]}}, "loss_by_H₂": {"equation": "C₆H₆N* + H₂ → aniline + H*", "doubts": ["Some of these results are doubtful; see the notes after them."], "top_eV": {"r²SCAN+rVV10": 0.98, "rev-vdW-DF2": 1.0, "optB88-vdW": 1.02, "HSE06-D3(BJ)": 0.96, "ωB97M-V": 1.02, "spread": "0.06 eV (6%)"}, "reaction_energy_with_the_by_product_in_the_gas_eV": {"r²SCAN+rVV10": 1.56, "rev-vdW-DF2": 1.39, "optB88-vdW": 1.67, "HSE06-D3(BJ)": 1.59, "ωB97M-V": 1.56, "spread": "0.28 eV (18%)"}, "vibrations": "calculated", "log10_rate_per_molecule_per_second": {"r²SCAN+rVV10": [-6.9, -4.4, -3.0], "rev-vdW-DF2": [-6.7, -4.5, -3.0], "optB88-vdW": [-7.7, -4.7, -3.2], "HSE06-D3(BJ)": [-6.9, -4.2, -2.8], "ωB97M-V": [-7.1, -4.7, -3.2], "spread": [1.0, 0.5, 0.4]}, "notes_on_the_results": {"doubts": ["A path with a saddle 0.15 eV lower was passed over, for its poorer product or its other stages.", "The layer is crowded, in that its weakest molecule gains 0.5 eV less than a lone one in r²SCAN+rVV10. Any one molecule's loss can relieve that, so a fast loss may only thin the layer."]}}, "notes_on_the_results": {"doubts": ["At 200 °C, with the inhibitor at 100 Pa and what it gives off at 0.1 Pa, this layer's free energy is about 1.2 eV a cell above that of the clean face, by r²SCAN+rVV10 and a lone molecule's thermal terms. So it would fill only with more of the inhibitor, or less of that gas."]}}}, "precursor_on_a_full_layer": {"Rh(111)": {"cell": "0.99 nm², with 103 atoms in the slab and its layer, 2×2 k-points and a cutoff of 540 eV", "whole_molecule": {"held_by": "bonding of its Mo to an inhibitor's N, hydrogen bonding of its Cl to an inhibitor's H and hydrogen bonding of its O to an inhibitor's H", "shortest_distances_Å": {"its O to an inhibitor's H": 2.25, "its Cl to an inhibitor's H": 2.35, "its Mo to an inhibitor's N": 2.33}, "height_of_its_Mo_above_the_undisturbed_layer's_highest_heavy_atom_Å": -0.9, "bader_charge_of_the_bound_molecule_e": -0.29, "binding_energy_eV": {"r²SCAN+rVV10": -1.09, "rev-vdW-DF2": -0.87, "optB88-vdW": -1.07, "spread": "0.22 eV (20%)"}, "vibrations": "estimated", "desorption": {"log10_prefactor_per_second_at_400_C": 17.1, "log10_rate_constant_per_second": {"r²SCAN+rVV10": [7.7, 9.8, 11.1], "rev-vdW-DF2": [9.8, 11.5, 12.5], "optB88-vdW": [7.9, 10.0, 11.3], "spread": [2.1, 1.7, 1.4]}}}, "log10_rate_of_the_fastest_reaction_per_site_per_second": {"r²SCAN+rVV10": [-0.7, -0.6, -0.4], "rev-vdW-DF2": [-1.5, -1.2], "optB88-vdW": [0.3, 0.2, 0.2]}, "other_reactions": [{"equation": "MoO₂Cl₂ → MoO₂Cl* + Cl*", "notes_on_the_results": {"doubts": ["At 400 °C its product mostly falls back."]}}, {"equation": "MoO₂Cl₂ → MoOCl₂* + O*", "doubts": ["Some of these results are doubtful; see the notes after them."], "r²SCAN+rVV10": {"top_eV": 0.34}, "notes_on_the_results": {"doubts": ["At 400 °C its product mostly falls back.", "Its saddle wasn't followed down to the reactants and the products."]}}]}, "HfO₂": {"note": "These take the layer as given, though r²SCAN+rVV10 doesn't show it to stay at 250 or 400 or 550 °C.", "cell": "1.19 nm², with 160 atoms in the slab and its layer, 1×1 k-points and a cutoff of 540 eV", "doubts": ["Some of these results are doubtful; see the notes after them."], "not_searched": ["The clean face's reaction O–H* + MoO₂Cl₂ → O–MoOCl₂(OH)* wasn't searched here."], "whole_molecule": {"held_by": "hydrogen bonding of its O to an inhibitor's H", "shortest_distances_Å": {"its O to an inhibitor's H": 2.2}, "height_of_its_Mo_above_the_undisturbed_layer's_highest_heavy_atom_Å": -0.7, "bader_charge_of_the_bound_molecule_e": -0.09, "binding_energy_eV": {"r²SCAN+rVV10": -0.51, "rev-vdW-DF2": -0.35, "optB88-vdW": -0.58, "HSE06-D3(BJ)": -0.58, "spread": "0.23 eV (45%)"}, "vibrations": "estimated", "desorption": {"log10_rate_constant_per_second": {"r²SCAN+rVV10": [12.8, "at once", "at once"], "rev-vdW-DF2": ["at once", "at once", "at once"], "optB88-vdW": [12.2, "at once", "at once"], "HSE06-D3(BJ)": [12.2, "at once", "at once"]}}}, "fastest_reaction_by_r²SCAN+rVV10_at_400_C": {"doubts": ["Some of these results are doubtful; see the notes after them."], "sort": "exchange of its Cl with the face's O–H", "lengths_at_its_top_Å": {"O–H, parting": 1.41, "H–Cl, forming": 1.42, "Mo–O, forming": 1.82}, "barrier_eV": {"r²SCAN+rVV10": 0.57, "rev-vdW-DF2": 0.69, "optB88-vdW": 0.66, "HSE06-D3(BJ)": 0.83, "spread": "0.26 eV (46%)"}, "top_eV": {"r²SCAN+rVV10": 0.05, "rev-vdW-DF2": 0.34, "optB88-vdW": 0.08, "HSE06-D3(BJ)": 0.24, "spread": "0.29 eV"}, "reaction_energy_with_the_by_product_in_the_gas_eV": {"r²SCAN+rVV10": 0.06, "rev-vdW-DF2": 0.25, "optB88-vdW": 0.05, "HSE06-D3(BJ)": 0.14, "spread": "0.20 eV"}, "vibrations": "calculated and from the clean face and estimated", "log10_prefactor_per_second_at_400_C": 10.7, "notes_on_the_results": {"doubts": ["Its saddle wasn't followed down to the reactants and the products.", "In the learned potential its products didn't keep the equation's bonds while they lay together on the surface, so only their energy apart is given.", "Other bonds changed too, or an inhibitor was pushed up, and the energies include that."]}}, "log10_rate_of_the_fastest_reaction_per_site_per_second": {"r²SCAN+rVV10": [-2.1, -2.1, -2.0], "rev-vdW-DF2": [-4.9, -4.2, -3.8], "optB88-vdW": [-2.4, -2.3, -2.2], "HSE06-D3(BJ)": [-4.0, -3.5, -3.2], "spread": [2.8, 2.1, 1.8]}, "other_reactions": [{"doubts": ["Some of these results are doubtful; see the notes after them."], "notes_on_the_results": {"doubts": ["At 400 °C its product mostly falls back.", "Its saddle wasn't followed down to the reactants and the products."]}}, {"doubts": ["Some of these results are doubtful; see the notes after them."], "r²SCAN+rVV10": {"top_eV": 0.21, "reaction_energy_with_the_by_product_in_the_gas_eV": -0.16}, "notes_on_the_results": {"doubts": ["Its saddle wasn't followed down to the reactants and the products.", "Its saddle is so flat that the precursor's and the reacting atoms' vibrations show no unstable mode, so it may be only a shoulder.", "Other bonds changed too, or an inhibitor was pushed up, and the energies include that."]}}], "notes_on_the_results": {"doubts": ["D3's coefficients for Mo switch near these structures, by a step of about 0.15 eV for each such atom, so HSE06-D3(BJ)'s values are less sure."]}}}, "precursor_on_a_layer_with_one_molecule_missing": {"Rh(111)": {"cell": "0.99 nm², with 90 atoms in the slab and its layer, 2×2 k-points and a cutoff of 540 eV", "not_searched": ["No further reaction was searched, since in the learned potential the precursor reacts freely with the face itself."], "whole_molecule": {"held_by": "bonding of its Mo to the face's Rh, bonding of its O to the face's Rh, bonding of its Cl to the face's Rh and hydrogen bonding of its O to an inhibitor's H", "shortest_distances_Å": {"its O to the face's Rh": 2.05, "its Mo to the face's Rh": 2.55}, "height_of_its_Mo_above_the_undisturbed_layer's_highest_heavy_atom_Å": 0.1, "bader_charge_of_the_bound_molecule_e": -0.83, "binding_energy_eV": {"r²SCAN+rVV10": -2.77, "rev-vdW-DF2": -2.31, "optB88-vdW": -2.33, "spread": "0.46 eV (17%)"}, "vibrations": "estimated", "desorption": {"log10_prefactor_per_second_at_400_C": 17.1, "log10_rate_constant_per_second": {"r²SCAN+rVV10": [-8.4, -2.7, 0.9], "rev-vdW-DF2": [-4.0, 0.7, 3.6], "optB88-vdW": [-4.2, 0.5, 3.5], "spread": [4.4, 3.4, 2.7]}}}, "fastest_reaction_by_r²SCAN+rVV10_at_400_C": {"equation": "MoO₂Cl₂ → MoO₂Cl* + Cl*", "doubts": ["Some of these results are doubtful; see the notes after them."], "sort": "scission of its Mo–Cl bond", "lengths_at_its_top_Å": {"Mo–Cl, parting": 2.99}, "barrier_eV": {"r²SCAN+rVV10": 0.96, "rev-vdW-DF2": 0.97, "optB88-vdW": 0.88, "spread": "0.09 eV (9%)"}, "top_eV": {"r²SCAN+rVV10": -1.81, "rev-vdW-DF2": -1.34, "optB88-vdW": -1.45, "spread": "0.47 eV (26%)"}, "reaction_energy_eV": {"r²SCAN+rVV10": -1.87, "rev-vdW-DF2": -1.42, "optB88-vdW": -1.6, "spread": "0.45 eV (24%)"}, "vibrations": "from the clean face and estimated", "log10_prefactor_per_second_at_400_C": 13.2, "notes_on_the_results": {"doubts": ["By r²SCAN+rVV10 at 400 °C its product mostly falls back, so its rate rests on the assumed further step, and would be higher if that is quicker, as when its parts move apart on the metal or one of them desorbs."]}}, "log10_rate_of_the_fastest_reaction_per_site_per_second": {"r²SCAN+rVV10": [-8.7, -6.7, -5.5], "rev-vdW-DF2": [-8.6, -6.7, -5.6], "optB88-vdW": [-7.1, -5.5, -4.6], "spread": [1.6, 1.2, 1.0]}}, "HfO₂": {"note": "These take the layer as given, though r²SCAN+rVV10 doesn't show it to stay at 250 or 400 or 550 °C.", "cell": "1.19 nm², with 149 atoms in the slab and its layer, 1×1 k-points and a cutoff of 540 eV", "doubts": ["Some of these results are doubtful; see the notes after them."], "not_searched": ["The clean face's reaction O–H* + MoO₂Cl₂ → O–MoOCl₂(OH)* wasn't searched here.", "The products of scission of its Mo–Cl bond were only the bound precursor, with a bridging ligand."], "whole_molecule": {"held_by": "bonding of its Mo to the face's O, bonding of its O to the face's Hf and bonding of its Cl to the face's Hf", "shortest_distances_Å": {"its Mo to the face's O": 2.04, "its O to the face's Hf": 2.38}, "height_of_its_Mo_above_the_undisturbed_layer's_highest_heavy_atom_Å": -4.0, "bader_charge_of_the_bound_molecule_e": -0.22, "binding_energy_eV": {"r²SCAN+rVV10": -1.29, "rev-vdW-DF2": -0.87, "optB88-vdW": -1.14, "HSE06-D3(BJ)": -1.29, "spread": "0.42 eV (33%)"}, "vibrations": "estimated", "desorption": {"log10_prefactor_per_second_at_400_C": 18.3, "log10_rate_constant_per_second": {"r²SCAN+rVV10": [6.0, 8.7, 10.5], "rev-vdW-DF2": [10.0, 11.9, 13.0], "optB88-vdW": [7.4, 9.8, 11.4], "HSE06-D3(BJ)": [6.0, 8.8, 10.5], "spread": [4.0, 3.2, 2.5]}}}, "fastest_reaction_by_r²SCAN+rVV10_at_400_C": {"doubts": ["Some of these results are doubtful; see the notes after them."], "sort": "exchange of its Cl with the face's O–H", "lengths_at_its_top_Å": {"O–H, parting": 1.4, "H–Cl, forming": 1.44, "Mo–O, forming": 1.89}, "barrier_eV": {"r²SCAN+rVV10": 1.26, "rev-vdW-DF2": 1.03, "optB88-vdW": 1.05, "HSE06-D3(BJ)": 1.28, "spread": "0.25 eV (20%)"}, "top_eV": {"r²SCAN+rVV10": -0.03, "rev-vdW-DF2": 0.16, "optB88-vdW": -0.09, "HSE06-D3(BJ)": -0.01, "spread": "0.25 eV"}, "reaction_energy_with_the_by_product_in_the_gas_eV": {"r²SCAN+rVV10": -0.41, "rev-vdW-DF2": -0.22, "optB88-vdW": -0.4, "HSE06-D3(BJ)": -0.64, "spread": "0.42 eV (102%)"}, "vibrations": "calculated and from the clean face and estimated", "log10_prefactor_per_second_at_400_C": 13.2, "notes_on_the_results": {"doubts": ["Its own way in had a hump, which isn't counted, since in the learned potential another pose gets to the face more easily. No path between the two was searched.", "In DFT its products didn't keep the equation's bonds while they lay together on the surface, so only their energy apart is given.", "Other bonds changed too, or an inhibitor was pushed up, and the energies include that."]}}, "log10_rate_of_the_fastest_reaction_per_site_per_second": {"r²SCAN+rVV10": [-0.7, -0.8, -0.9], "rev-vdW-DF2": [-2.5, -2.2, -2.0], "optB88-vdW": [-0.1, -0.3, -0.5], "HSE06-D3(BJ)": [-0.9, -1.0, -1.0], "spread": [2.4, 1.5]}, "notes_on_the_results": {"doubts": ["Other bonds changed too, or an inhibitor was pushed up, and the energies include that.", "D3's coefficients for Mo switch near these structures, by a step of about 0.14 eV for each such atom, so HSE06-D3(BJ)'s values are less sure."]}}}, "comparison": {"about": "These are calculated steps on ideal slabs, and no forecast of whether or where a film grows, even where the methods agree. A rule that we built on such steps called 22 of 50 published cases of selective deposition rightly (44%), where always saying “no selectivity” gets 25. What follows comes from the same states as the rates above. The precursor's uptake is how often an empty site gains it for at least a second. Where the bound molecule stays that long, every collision is assumed to count, less any that a calculated saddle before that state turns back. Otherwise it's the collisions times the chance of its likeliest reaction that leaves its central atom there. It has a range where a product can fall back or carry that atom off, or where the whole molecule, if it ignored its neighbours, would fill most sites but leaves within a second, as the further step that uses that state up takes a second or no time. Where r²SCAN+rVV10 has a by-product leave within that second, its calculated exit is the further step, and gives no range. By our own criterion the inhibitor stays where a lone molecule takes the layer's form within 100 s at 100 Pa, and then can't return to the gas within a second. A form that loses an H to a metal, or an acidic one to a bare metallic nitride's N or a metal's adsorbed O (whose hop to the metal is assumed), stays instead unless it's over 0.2 eV uphill in free energy, with that H adsorbed or gone as H₂ at 0.1 Pa, and always where we lack the H's energy. The layer is then taken to be complete, unless heat removes one of its molecules, or takes one over the top of a scission on a metal (other than a β hydrogen's), within a second, which may only thin it, and the precursor then has no rate. Nor has it where a form that wouldn't last crosses such a top, or loses one of two fragments other than H, sooner than it returns to the gas. Otherwise, where no form stays the surface is taken to be clean, though a few molecules may still break there, and where only another form does, whose layer wasn't calculated, the precursor has no rate. A layer is full by our own cut-off on what a further molecule gains, and a missing molecule's site is as it was before the inhibitor came. Further bonds, cross-links and reactions of a molecule's leftover ligands are left out, and only a few sorts of loss were searched. A form that has given off a by-product is assumed not to return, though on a hydroxylated oxide it might, by taking a neighbouring OH's proton.", "the_inhibitor's_fate": {"Rh(111)": {"note": "These leave out its decomposition, which has no calculated rate.", "r²SCAN+rVV10": ["stays unless it decomposes", "stays but may not fill its layer", "stays but may not fill its layer"], "rev-vdW-DF2": ["stays but may not fill its layer", "stays but may not fill its layer", "stays but may not fill its layer"], "optB88-vdW": ["stays unless it decomposes", "stays but may not fill its layer", "stays but may not fill its layer"]}, "HfO₂": {"r²SCAN+rVV10": ["thins or decomposes", "thins or decomposes", "thins or decomposes"], "rev-vdW-DF2": ["thins or decomposes", "thins or decomposes", "thins or decomposes"], "optB88-vdW": ["thins or decomposes", "thins or decomposes", "thins or decomposes"], "HSE06-D3(BJ)": ["thins or decomposes", "thins or decomposes", "thins or decomposes"], "ωB97M-V": ["thins or decomposes", "thins or decomposes", "thins or decomposes"]}}, "log10_of_the_precursor's_uptake_on_Rh(111)_over_that_on_HfO₂": {"without the inhibitor": {"r²SCAN+rVV10": [0.0, 0.0, 0.0], "rev-vdW-DF2": [0.0, 0.0, "-1.8 to 0.1"], "optB88-vdW": [0.0, 0.0, "-2.1 to 0.0"], "spread": [0.0, 0.0, 2.1]}}, "at_400_C": {"the inhibitor": "By r²SCAN+rVV10, on Rh(111) the inhibitor stays but may not fill its layer, and on HfO₂ it thins or decomposes. On Rh(111) the full layer's free energy is about 0.3 eV a cell above that of 2 of its 3 molecules, with its by-product at 0.1 Pa, so it may not fill. On Rh(111) no rate is given for the layer's loss by heat or H₂. On HfO₂ heat removes a better-held molecule of the layer in very roughly 10^-8 s (C₆H₆N* + H* → aniline, +1.1 eV). What that leaves can differ from the calculated gap.", "without the inhibitor": "By r²SCAN+rVV10, on Rh(111) the precursor is taken up by reacting (MoO₂Cl₂ → MoO₂Cl* + Cl*), at about 10^4 s⁻¹. On Rh(111) DFT didn't search for a barrier on the way to that path's start, so the rate may be too high. On HfO₂ the precursor is taken up by reacting (O–H* + MoO₂Cl₂ → O–MoO₂Cl* + HCl), at very roughly 10^4 s⁻¹. On HfO₂ the top is approximate, so the rate is rough. Its calculated uptake is within tenfold on the two by all 3 methods. It's over 1 s⁻¹ on both by all 3 methods."}}}